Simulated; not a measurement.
{"material": "amorphous SiO₂/largely crystalline HfO₂ with an oxide layer of 50% Ag and 50% Sn", "family": "dipole layers between amorphous silica and largely crystalline hafnia", "design": {"dopant": "Ag", "codopant": "Sn", "share": 50}, "added_cations_1e14_per_cm2": {"Ag": 3.63, "Sn": 3.63}, "method": "Learned potentials made this structure. NEP89 quenched the two films, and PET-MAD relaxed them, and then, with every mass set to 25 u, melted the middle of the stack at 5000 K, held it at 3200 K for 4.5 ps, cooled it to 1400 K in 9 ps and then to 100 K, and relaxed it. r²SCAN at 500 eV (PAW, Γ point, dipole correction) then relaxed it for up to 12 steps, towards 0.12 eV/Å. Atoms tagged 0 stayed where the potentials put them, and those tagged 2 moved as one body. The undoped stacks' and crystalline oxides' values were calculated beforehand in the DFT code, with the same PAW files. A threshold shift is the vacuum step of a blank, which is the same stack with a layer of HfO₂, less this stack's.", "check_against_measurements": "This method missed its check: for six elements, differences between mean shifts were 0.32 V off, where 0.25 was allowed and predicting no change gives 0.44. That supports a large change's direction, and not its size. The other quantities are unchecked. No measured shift was compared for Ag. No measured shift was compared for Sn.", "limits": "There is no silicon channel, gate metal or fixed charge, and the layer was put at the interface by hand. The potentials have no explicit long-range electrostatics. PET-MAD's energies favour large dipoles more than r²SCAN's do, so it probably exaggerates differences between layers. The slab's free faces can set its gap. The melt's height is fixed by an assumed volume for each oxide, which the added thickness mostly repeats.", "note": "This is one small glass. Its step scatters from glass to glass by 0.6 to 1.2 V, depending on the layer, so only the mean of many is a prediction. A state's shares are as the DFT code divides it among the atoms, and another division would give other shares.", "zero_of_the_shifts": "The blank only adds HfO₂ to HfO₂, which should shift nothing, yet its vacuum step lies 0.26 ± 0.05 V from that of the stack with no layer, for an unknown cause. So the zero of these shifts is unsure by about that much, and those from the blank were mostly more negative than the measured ones.", "threshold_shift_of_all_cells_V": {"mean": -0.548, "standard_error": 0.089, "cells": 108, "mean_from_the_stack_with_no_layer": -0.274}, "left_out_of_the_mean_because": "the gap was under 0.2 eV", "r2SCAN": {"vacuum_step_hafnia_less_silica_eV": -1.591, "slab_gap_eV": 0.024, "highest_filled_state_shares": {"O": 0.53, "Si": 0.01, "Hf": 0.02, "Sn": 0.01, "Ag": 0.43}, "lowest_empty_state_shares": {"O": 0.52, "Si": 0.0, "Hf": 0.04, "Sn": 0.0, "Ag": 0.44}, "threshold_shift_V": -0.111, "largest_force_left_eV_per_angstrom": 0.054, "dopants": {"Ag": {"effective_coordination_number": 2.65, "oxygen_bond_angstrom": 2.199, "share_of_its_oxygens_on_Si": 0.2, "share_of_its_oxygens_on_Hf": 0.7}, "Sn": {"effective_coordination_number": 4.35, "oxygen_bond_angstrom": 2.029, "share_of_its_oxygens_on_Si": 0.5, "share_of_its_oxygens_on_Hf": 0.43}}, "Si_O_Si_bridges": 43, "oxygens_on_one_Si": 10, "O_O_bonds": 0}, "structure_from_the_learned_potentials": {"cell_angstrom": [10.5, 10.5, 29.0], "elements": "O O O O O Si Si Si Si O Si Si O O O O O O O O Si Si O O Si Si O O O O Si O O Si Si O O Si O O Si Si Si Si O Si O O O O O O Si Si O O O Si O O O O O Si O O O O O Si O O Hf O Hf Hf Hf Hf O O O O O O O O O O O Hf O O O O O O O O O O O O O O Hf Hf Hf O O O O O Hf Hf Hf O O O O O Hf Hf Hf Hf Hf Hf O Hf O Hf Hf O O O O O Hf Hf O O Hf O O O Sn O Ag O O O Sn Ag O Sn O O O Sn O O Ag Ag", "tags": "011010011110010011100101011000111100001111111011100001110000000000111001221111211121211221222121121212211212212121211212122122221122111121222112111111111111111111", "positions_angstrom": [[1.5, 6.109, 8.648], [9.3, 2.195, 12.046], [0.268, 0.024, 11.402], [9.453, 1.032, 5.322], [2.053, 8.813, 11.407], [4.208, 8.184, 6.327], [9.647, 2.476, 6.116], [10.186, 7.073, 11.827], [1.397, 9.934, 10.403], [9.147, 5.876, 12.173], [7.469, 4.323, 9.656], [3.072, 6.487, 8.515], [7.533, 4.379, 8.018], [8.081, 3.606, 15.375], [8.498, 3.562, 5.703], [2.8, 2.696, 7.641], [2.121, 0.821, 9.871], [2.817, 4.99, 13.477], [3.967, 7.257, 12.557], [9.347, 2.106, 7.68], [7.524, 4.675, 6.432], [9.291, 3.857, 11.941], [7.769, 8.031, 7.76], [3.998, 2.645, 11.203], [6.704, 9.218, 7.79], [0.455, 7.397, 8.892], [9.632, 8.308, 12.688], [3.265, 4.152, 5.556], [8.193, 6.123, 6.047], [9.105, 8.671, 5.52], [4.068, 6.066, 13.674], [5.89, 2.271, 12.952], [9.002, 0.74, 9.801], [5.548, 2.315, 11.311], [9.963, 10.041, 5.833], [0.976, 9.902, 5.314], [5.645, 8.907, 6.605], [2.952, 1.328, 8.505], [5.984, 0.81, 10.86], [4.224, 6.617, 15.147], [8.154, 8.978, 12.944], [3.47, 8.028, 11.221], [9.322, 0.744, 11.374], [1.185, 5.25, 13.329], [10.067, 7.184, 10.219], [2.338, 2.895, 6.084], [6.992, 7.942, 12.43], [3.534, 6.91, 10.031], [6.883, 5.754, 10.196], [3.351, 7.867, 7.68], [0.69, 3.065, 5.952], [9.98, 10.101, 7.455], [4.397, 5.188, 6.195], [5.15, 10.315, 9.945], [5.982, 9.155, 9.204], [5.542, 5.269, 13.302], [5.934, 4.643, 5.992], [2.359, 10.478, 5.929], [3.961, 5.355, 7.763], [3.424, 9.337, 5.507], [2.252, 0.192, 7.561], [2.692, 1.472, 5.334], [4.458, 0.77, 8.769], [8.807, 7.499, 6.653], [10.143, 7.243, 7.517], [4.354, 6.725, 5.58], [1.049, 8.902, 9.151], [8.953, 4.077, 10.328], [6.473, 3.216, 10.289], [9.003, 0.622, 8.237], [7.481, 0.161, 7.807], [4.325, 9.37, 10.949], [3.952, 4.999, 23.258], [5.102, 3.248, 23.682], [8.069, 8.443, 19.559], [5.707, 3.158, 18.111], [0.302, 6.74, 18.57], [0.212, 10.228, 18.248], [10.352, 3.258, 23.686], [1.568, 10.318, 19.992], [6.844, 6.8, 20.024], [1.572, 3.181, 20.026], [2.66, 3.256, 23.633], [4.07, 3.439, 19.273], [5.423, 4.999, 21.868], [6.835, 1.5, 18.061], [9.251, 3.371, 19.675], [5.422, 8.501, 21.866], [10.349, 10.257, 23.681], [8.486, 8.647, 16.219], [7.907, 10.255, 23.632], [7.949, 8.505, 21.674], [5.424, 1.502, 21.864], [8.213, 10.35, 12.112], [2.658, 10.253, 23.629], [9.575, 1.5, 18.107], [9.513, 8.242, 18.022], [2.702, 1.508, 21.674], [9.346, 6.685, 19.942], [2.7, 8.506, 21.669], [1.499, 8.46, 18.147], [5.1, 10.252, 23.679], [5.097, 6.75, 23.681], [6.749, 3.24, 19.992], [5.516, 10.25, 18.151], [1.288, 10.258, 22.156], [2.869, 1.488, 19.47], [7.951, 5.004, 21.677], [10.348, 6.754, 23.682], [7.797, 4.146, 12.73], [7.906, 6.758, 23.632], [9.301, 10.157, 19.727], [6.541, 3.252, 22.157], [8.2, 1.495, 19.564], [1.291, 3.258, 22.158], [5.405, 0.005, 16.0], [3.975, 6.638, 19.426], [7.952, 1.507, 21.676], [6.768, 10.182, 19.98], [7.91, 3.255, 23.633], [2.882, 5.044, 19.616], [3.95, 8.501, 23.255], [9.201, 8.504, 23.26], [8.008, 5.079, 19.501], [6.537, 6.751, 22.157], [9.204, 5.004, 23.261], [2.656, 6.756, 23.625], [3.956, 1.501, 23.257], [1.562, 6.766, 20.121], [0.267, 3.201, 18.272], [6.539, 10.253, 22.156], [0.172, 8.506, 21.87], [1.528, 1.456, 17.991], [7.107, 8.908, 17.702], [9.953, 10.025, 16.321], [0.074, 3.369, 16.283], [9.204, 1.507, 23.261], [3.05, 8.506, 19.449], [0.174, 1.51, 21.87], [2.701, 5.001, 21.672], [1.286, 6.755, 22.153], [6.656, 4.89, 17.951], [4.094, 10.344, 19.698], [0.172, 5.006, 21.868], [7.113, 6.03, 12.109], [9.474, 5.208, 17.869], [4.876, 8.593, 15.345], [0.317, 4.045, 12.611], [1.521, 5.054, 18.148], [4.326, 8.666, 17.872], [6.483, 3.582, 14.261], [9.389, 1.533, 15.543], [0.526, 5.642, 14.73], [4.069, 1.435, 15.639], [8.595, 6.758, 15.67], [4.206, 1.49, 17.732], [1.125, 6.525, 12.303], [9.477, 4.984, 15.811], [7.857, 9.336, 14.47], [5.338, 3.121, 15.878], [3.236, 2.238, 13.187], [5.243, 6.575, 17.438]]}, "structure_after_r2SCAN": {"cell_angstrom": [10.5, 10.5, 29.0], "elements": "O O O O O Si Si Si Si O Si Si O O O O O O O O Si Si O O Si Si O O O O Si O O Si Si O O Si O O Si Si Si Si O Si O O O O O O Si Si O O O Si O O O O O Si O O O O O Si O O Hf O Hf Hf Hf Hf O O O O O O O O O O O Hf O O O O O O O O O O O O O O Hf Hf Hf O O O O O Hf Hf Hf O O O O O Hf Hf Hf Hf Hf Hf O Hf O Hf Hf O O O O O Hf Hf O O Hf O O O Sn O Ag O O O Sn Ag O Sn O O O Sn O O Ag Ag", "tags": "011010011110010011100101011000111100001111111011100001110000000000111001221111211121211221222121121212211212212121211212122122221122111121222112111111111111111111", "positions_angstrom": [[1.5, 6.109, 8.648], [9.331, 2.156, 12.042], [0.282, -0.021, 11.413], [9.453, 1.032, 5.322], [2.08, 8.8, 11.404], [4.208, 8.184, 6.327], [9.647, 2.476, 6.116], [10.194, 7.057, 11.811], [1.412, 9.914, 10.394], [9.174, 5.847, 12.164], [7.488, 4.312, 9.63], [3.072, 6.487, 8.515], [7.533, 4.379, 8.018], [8.081, 3.378, 15.292], [8.498, 3.562, 5.703], [2.8, 2.696, 7.641], [2.117, 0.81, 9.873], [2.859, 4.899, 13.308], [4.001, 7.235, 12.545], [9.347, 2.106, 7.68], [7.524, 4.675, 6.432], [9.324, 3.804, 11.884], [7.769, 8.031, 7.76], [4.0, 2.597, 11.046], [6.704, 9.218, 7.79], [0.456, 7.392, 8.883], [9.62, 8.275, 12.699], [3.265, 4.152, 5.556], [8.193, 6.123, 6.047], [9.105, 8.671, 5.52], [4.089, 5.965, 13.564], [5.842, 2.224, 12.852], [9.031, 0.727, 9.798], [5.551, 2.28, 11.209], [9.963, 10.041, 5.833], [0.976, 9.902, 5.314], [5.645, 8.907, 6.605], [2.952, 1.328, 8.505], [6.037, 0.788, 10.791], [4.178, 6.397, 15.091], [8.129, 8.947, 12.868], [3.497, 8.023, 11.206], [9.348, 0.71, 11.359], [1.236, 5.199, 13.234], [10.06, 7.189, 10.214], [2.338, 2.895, 6.084], [6.989, 7.909, 12.346], [3.554, 6.898, 10.032], [6.915, 5.744, 10.174], [3.351, 7.867, 7.68], [0.69, 3.065, 5.952], [9.98, 10.101, 7.455], [4.397, 5.188, 6.195], [5.155, 10.297, 9.919], [5.967, 9.122, 9.193], [5.584, 5.221, 13.228], [5.934, 4.643, 5.992], [2.359, 10.478, 5.929], [3.961, 5.355, 7.763], [3.424, 9.337, 5.507], [2.252, 0.192, 7.561], [2.692, 1.472, 5.334], [4.458, 0.77, 8.769], [8.807, 7.499, 6.653], [10.143, 7.243, 7.517], [4.354, 6.725, 5.58], [1.059, 8.888, 9.15], [8.975, 4.043, 10.292], [6.493, 3.21, 10.259], [9.003, 0.622, 8.237], [7.481, 0.161, 7.807], [4.348, 9.375, 10.967], [4.104, 4.793, 22.964], [5.254, 3.042, 23.388], [8.262, 8.257, 19.291], [5.825, 2.964, 17.83], [0.461, 6.529, 18.256], [0.371, 10.023, 17.951], [10.504, 3.051, 23.392], [1.726, 10.086, 19.684], [7.001, 6.616, 19.703], [1.719, 2.97, 19.714], [2.812, 3.049, 23.339], [4.22, 3.253, 19.02], [5.574, 4.793, 21.575], [6.986, 1.305, 17.753], [9.414, 3.175, 19.366], [5.573, 8.294, 21.572], [10.5, 10.05, 23.387], [8.647, 8.419, 15.954], [8.058, 10.049, 23.338], [8.1, 8.298, 21.381], [5.575, 1.296, 21.57], [8.214, 10.333, 12.083], [2.809, 10.046, 23.335], [9.728, 1.279, 17.826], [9.69, 8.049, 17.729], [2.853, 1.301, 21.38], [9.518, 6.485, 19.645], [2.851, 8.3, 21.375], [1.685, 8.242, 17.831], [5.251, 10.045, 23.385], [5.248, 6.543, 23.387], [6.922, 3.046, 19.667], [5.696, 10.099, 17.893], [1.439, 10.051, 21.862], [3.015, 1.278, 19.194], [8.102, 4.797, 21.383], [10.5, 6.547, 23.388], [7.847, 4.096, 12.703], [8.057, 6.552, 23.338], [9.473, 9.955, 19.44], [6.692, 3.045, 21.863], [8.35, 1.3, 19.279], [1.442, 3.052, 21.864], [5.341, -0.247, 15.788], [4.125, 6.38, 19.143], [8.104, 1.3, 21.382], [6.934, 9.997, 19.68], [8.061, 3.049, 23.34], [2.98, 4.784, 19.334], [4.102, 8.294, 22.961], [9.352, 8.298, 22.966], [8.17, 4.883, 19.229], [6.688, 6.545, 21.863], [9.355, 4.797, 22.967], [2.808, 6.55, 23.331], [4.107, 1.295, 22.963], [1.732, 6.573, 19.804], [0.406, 2.977, 17.963], [6.69, 10.046, 21.862], [0.323, 8.3, 21.576], [1.696, 1.245, 17.688], [7.263, 8.704, 17.417], [10.1, 9.842, 16.016], [0.137, 3.122, 15.971], [9.356, 1.3, 22.967], [3.145, 8.287, 19.214], [0.325, 1.304, 21.576], [2.853, 4.795, 21.378], [1.437, 6.549, 21.86], [6.693, 4.786, 17.695], [4.231, 10.102, 19.369], [0.323, 4.799, 21.574], [7.162, 5.996, 12.072], [9.575, 5.023, 17.575], [4.985, 8.282, 15.199], [0.356, 4.01, 12.52], [1.634, 4.825, 17.85], [4.566, 8.373, 17.693], [6.499, 3.497, 14.136], [9.34, 1.328, 15.295], [0.634, 5.532, 14.683], [4.056, 1.267, 15.407], [8.579, 6.525, 15.369], [4.381, 1.317, 17.524], [1.14, 6.517, 12.279], [9.52, 4.762, 15.558], [7.793, 9.284, 14.401], [5.349, 2.969, 15.704], [3.104, 2.114, 12.95], [5.572, 6.588, 17.534]]}, "run_times": ["melt and quench of 2 cells with the learned potential PET-MAD, 64 runs (162 atoms): 2,588 to 4,811 s each on 4 vCPUs (AMD EPYC, Intel Xeon).", "r²SCAN relaxation, 127 runs (162 atoms): 123 to 1,212 s each on 16 vCPUs (AMD EPYC, Intel Xeon).", "HSE06 single point, 3 runs (162 atoms): 427 to 565 s each on 16 vCPUs (AMD EPYC)."]}